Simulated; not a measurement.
{"formula": "Ti3Bi", "space_group": "P2_1/m", "property": "orbital make-up of the electronic states", "method": {"name": "r²SCAN, with Löwdin's projections of the states", "program": "our DFT code", "known_error": "In our tests on 61 crystals, our DFT code and VASP agreed within 0.05 eV on a centre and 1 point on a share nine times in ten, but another choice of orbitals often changes a share by 10 to 60% of itself, and typically moves a centre by 0.1 eV, or by 0.3 for an early metal's d and 0.7 for a metal's p."}, "notes": ["Our DFT code projects the states on free atoms' orbitals, made orthogonal by Löwdin's method, and our own script averages over energy, so counts and shares are approximate.", "A shell's centre is the mean energy of the middle 80% of its filled states, over all its element's atoms, and its marks are the means around their 10% and 90% points. Its count includes its share of the bonds, so a formally empty shell has one too.", "Energies are from the Fermi level, and states are counted down to −17 eV. A shell may have gaps between its marks, so its centre is a mean and needn't be a level. Weight in a distant band can pull a mark far out, and the centre too.", "Densities of states are of both spins, and are converged to about 5%, except beside narrow peaks and in dips. Those at the Fermi level are averaged over about 0.1 eV, so beside a steep edge they take in its tail.", "The rest of the states lies in shells that aren't named, such as most elements' outer s, or in no orbital, as between the atoms. Most metals' empty p shells aren't projected on, so their neighbours' counts and shares take in part of that weight.", "These states are calculated without spin–orbit coupling, which would split Bi 6p.", "The remaining notes are on the crystal's structure and ground state.", "r²SCAN can give a metal moments that are too large, or that the real one lacks, and can choose the wrong order."], "values": {"filled_shells": {"Ti 3d": {"electrons_per_atom": 3.0, "centre_eV": -1.38, "lower_mark_eV": -3.8, "upper_mark_eV": -0.4}, "Bi 6s": {"electrons_per_atom": 1.6, "centre_eV": -12.14, "lower_mark_eV": -12.7, "upper_mark_eV": -9.8}, "Bi 6p": {"electrons_per_atom": 3.8, "centre_eV": -4.04, "lower_mark_eV": -5.6, "upper_mark_eV": -2.2}}, "states_at_the_fermi_level_per_eV_per_atom": 1.02, "mean_states_per_eV_per_atom_in_ranges_from_the_fermi_level": {"−1.5 to 0 eV": 1.13, "−0.3 to 0 eV": 0.77, "0 to 0.3 eV": 0.85, "0 to 1.5 eV": 1.09}, "shares_at_the_fermi_level_percent": {"Ti 3d": 89, "Bi 6p": 3, "the rest": 8}, "states_at_the_fermi_level_per_eV_per_atom_of_its_element": {"Ti 3d": 1.21, "Bi 6s": 0.013, "Bi 6p": 0.11}}, "structure": {"cell": {"a": 5.424, "b": 4.781, "c": 5.873, "beta": 96.73}, "sites": [["Ti", "2e", 0.1269, 0.25, 0.4501], ["Ti", "2e", 0.153, 0.25, 0.9562], ["Ti", "2e", 0.6572, 0.25, 0.2235], ["Bi", "2e", 0.6504, 0.25, 0.7301]], "relaxed_in": "r²SCAN", "starting_structure": "a calculated one from the Open Quantum Materials Database"}, "ground_state": {"method": "r²SCAN", "program": "our DFT code", "energy_above_hull_meV_per_atom": 31, "magnetic_order": "antiferromagnetic"}, "notes_on_the_results": {"notes": ["Within 1.5 eV of the Fermi level the density of states, per eV and atom and averaged over about 0.1 eV, is highest (1.89) at −0.95 eV. It stays above half of that from −1.83 to −0.68 eV, which reaches beyond those 1.5 eV. Within 1.5 eV of the Fermi level it is lowest (0.52) at −0.50 eV.", "The remaining notes are on the crystal's structure and ground state.", "The crystal's relaxation began in space group Pmmn with 8 atoms in the primitive cell, and didn't keep that symmetry.", "The crystal lies 31 meV per atom above another structure of this formula, one from our own calculations in space group C2/m."]}, "run_times": {"this_property": ["Our DFT code, r²SCAN single point with density of states (16 atoms, 168 k-points, 1,008-point k-mesh for the density of states, spin-polarised): 2.2 min on 16 vCPUs (Intel Xeon)."]}}